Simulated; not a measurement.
{"formula": "La2BiInO7", "space_group": "Imma", "property": "Seebeck coefficient against doping and temperature", "of": {"carriers": "holes"}, "method": {"name": "Boltzmann equation at a constant relaxation time, on HSE06's bands with spin–orbit coupling, as our own script fitted them to its levels and r²SCAN's", "program": "The DFT code and BoltzTraP2 26.3.1", "known_error": "In our only tests with gaps over 1 eV in r²SCAN, on three oxides and TiCoSb, whose gaps reach 2.2 eV, it fell short of all 14 measured coefficients, typically by a third."}, "notes": ["BoltzTraP2 interpolated the bands from 97 k-points that symmetry leaves distinct, and misses further points near the edges by about 1 meV.", "Each mass is that of one parabolic band with as many holes and the same conductivity or Seebeck coefficient.", "The values without an axis are for grains of all orientations side by side.", "While one sign of carrier conducts, the coefficient depends on how the relaxation time changes with energy, and not on its length. The second set of values has scattering in proportion to the density of states, which in doped crystals missed measurements by more, nearly always falling short, and sometimes had the wrong sign.", "The highest power factor is sought among the dopings of 10¹⁷ to 10²¹ per cm³ that give the coefficient the carriers' own sign, and leave the Fermi level within 0.5 eV of the gap.", "Doping only moves the Fermi level in the static crystal's bands, which is crude at 10²¹ per cm³. Phonon drag and polarons are left out, and whether the crystal can be so doped or so heated isn't calculated.", "The remaining notes are on the crystal's structure and ground state.", "The gap of an oxide of Zn, Cd, In or tetravalent Sn in r²SCAN is often half the real one."], "structure": {"cell": {"a": 7.649, "b": 7.818, "c": 10.889}, "sites": [["La", "4a", 0, 0, 0], ["La", "4c", 0.25, 0.25, 0.25], ["Bi", "4b", 0, 0, 0.5], ["In", "4d", 0.25, 0.25, 0.75], ["O", "4e", 0, 0.25, 0.1264], ["O", "4e", 0, 0.25, 0.4209], ["O", "4e", 0, 0.25, 0.8427], ["O", "16j", 0.2043, 0.033, 0.6255]], "relaxed_in": "r²SCAN", "starting_structure": "a guess, made by putting other elements into another crystal's structure, and relaxing or resizing it with learned potentials"}, "values": {"net_doping_per_cm3": [1e+18, 1e+19, 1e+20, 1e+21], "seebeck_coefficient_microvolt_per_K": {"300 K": [543, 347, 165, 54], "600 K": [642, 444, 252, 87], "900 K": [692, 494, 298, 114]}, "seebeck_coefficient_with_scattering_by_density_of_states_microvolt_per_K": {"300 K": [481, 286, 109, 21], "600 K": [574, 377, 186, 45], "900 K": [630, 432, 238, 67]}, "seebeck_coefficient_by_axis_microvolt_per_K": {"a": {"300 K": [545, 349, 167, 56], "600 K": [645, 447, 255, 90], "900 K": [694, 496, 299, 113]}, "b": {"300 K": [530, 333, 149, 15], "600 K": [610, 413, 218, 47], "900 K": [660, 462, 266, 92]}, "c": {"300 K": [559, 362, 183, 74], "600 K": [670, 472, 280, 104], "900 K": [716, 518, 321, 129]}}, "conductivity_over_relaxation_time_1e18_per_ohm_m_s": {"300 K": [0.022, 0.22, 2.1, 15], "600 K": [0.019, 0.19, 1.8, 14], "900 K": [0.015, 0.15, 1.5, 12]}, "conductivity_over_relaxation_time_by_axis_1e18_per_ohm_m_s": {"a": {"300 K": [0.043, 0.43, 4.1, 31], "600 K": [0.037, 0.36, 3.5, 28], "900 K": [0.03, 0.3, 2.9, 23]}, "b": {"300 K": [0.016, 0.16, 1.4, 6.5], "600 K": [0.011, 0.11, 1.0, 5.4], "900 K": [0.0078, 0.077, 0.73, 4.5]}, "c": {"300 K": [0.0082, 0.082, 0.82, 8.9], "600 K": [0.0082, 0.082, 0.82, 8.0], "900 K": [0.0076, 0.076, 0.75, 6.8]}}, "fermi_level_below_the_valence_band_top_eV": {"300 K": [-0.1, -0.04, 0.04, 0.19], "600 K": [-0.26, -0.14, -0.01, 0.17], "900 K": [-0.45, -0.27, -0.08, 0.15]}, "conductivity_mass_in_electron_masses": {"300 K": [1.3, 1.3, 1.3, 1.8], "600 K": [1.5, 1.5, 1.6, 2.0], "900 K": [1.9, 1.9, 1.9, 2.4]}, "seebeck_mass_in_electron_masses": {"300 K": [1.5, 1.5, 1.5, 1.8], "600 K": [1.6, 1.6, 1.6, 1.5], "900 K": [1.5, 1.5, 1.5, 1.4]}, "highest_power_factor_over_relaxation_time_1e10_W_per_m_K2_s": {"300 K": 6.0, "600 K": 14, "900 K": 18}, "doping_at_that_power_factor_per_cm3": {"300 K": 2e+20, "600 K": 4e+20, "900 K": 4e+20}, "seebeck_coefficient_at_that_power_factor_microvolt_per_K": {"300 K": 128, "600 K": 157, "900 K": 179}, "gap_of_these_bands_eV": 2.19}, "ground_state": {"method": "r²SCAN", "program": "dft", "energy_above_hull_meV_per_atom": 0, "magnetic_order": "none"}, "notes_on_the_results": {"notes": ["The bands are r²SCAN's, corrected by a fit to HSE06's own levels at 36 k-points. Near the edges the fit misses a point that is left out of it by about 4 meV, on average.", "The bands have a gap of 2.19 eV, against a gap of 1.39 eV in r²SCAN with spin–orbit coupling. HSE06 places f bands only roughly, so these results would be unreliable if the narrow f bands of La lay near a band edge, which this calculation doesn't tell.", "Within 0.3 eV of their top, the valence bands have maxima at Γ (one valley)."]}, "run_times": {"this_property": ["r²SCAN+SOC single point with band energies, 4 runs (22 atoms, 3×3×3 k-mesh): from 17 s (bands at 6 k-points) to 73 s (bands at 63 k-points) on 16 vCPUs, summing to 2.7 min.", "Gaussian-process model of a hybrid's correction to the bands, 3 runs: 1 to 2 s each on 4 vCPUs (AMD EPYC), summing to 4 s.", "HSE06+SOC single point with band energies, 4 runs (22 atoms, 16 k-points, light settings): from 49 s (bands at 6 k-points) to 1.8 min (bands at 9 k-points) on 32 vCPUs, summing to 6.1 min.", "BoltzTraP2, band interpolation and Boltzmann transport (22 atoms, 8 bands, 97 irreducible k-points): 5 s on 4 vCPUs (AMD EPYC).", "BoltzTraP2, band interpolation and search for valleys (22 atoms, 8 bands, 97 irreducible k-points): 3 s on 4 vCPUs (AMD EPYC).", "Together these used 4.0 vCPU-hours."]}}